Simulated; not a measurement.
{"formula": "NaZn4As3", "space_group": "P6_3/mmc", "property": "spin–orbit splittings at the band edges", "method": {"name": "r²SCAN with spin–orbit coupling", "program": "dft", "known_error": "In our tests on 11 semiconductors with no atom heavier than tellurium, r²SCAN's split-off energies were typically 5% under the measured ones (in Carrier and Wei, arXiv:cond-mat/0403409), while its gaps are usually too narrow, and its spin splittings have had only one test against measurement (Sakano et al., arXiv:1205.3005)."}, "notes": ["The bands, and so the gap, were made self-consistent with spin–orbit coupling, with no atom moved."], "caution": "The crystal's structure or ground state is in some doubt; see the notes after the results.", "structure": {"cell": {"a": 4.12, "c": 22.21}, "sites": [["Na", "2a", 0, 0, 0], ["Zn", "4f", "1/3", "2/3", 0.1129], ["Zn", "4f", "1/3", "2/3", 0.6956], ["As", "2c", "1/3", "2/3", 0.25], ["As", "4f", "1/3", "2/3", 0.5872]], "relaxed_in": "r²SCAN", "starting_structure": "a guess, made by putting other elements into another crystal's structure, and relaxing or resizing it with learned potentials"}, "values": {"r²SCAN_gap_without_the_coupling_eV": 0.06, "r²SCAN_gap_with_the_coupling_eV": 0.0}, "ground_state": {"method": "r²SCAN", "program": "dft", "energy_above_hull_meV_per_atom": 6, "magnetic_order": "none"}, "notes_on_the_results": {"notes": ["With the coupling any gap is under 0.05 eV in this functional, so there are no band edges to tell of.", "HSE06 with the coupling keeps a gap, of 0.29 eV.", "The remaining notes are on the crystal's structure and ground state.", "The crystal lies 6 meV per atom above another structure of this formula, a measured one (COD 4326072) in space group R-3m.", "In r²SCAN, a gap as narrow as this crystal's is often half the real one, or less."]}, "run_times": {"this_property": ["r²SCAN+SOC single point with band energies (16 atoms, 128 k-points, with a search for the band edges over many further k-points): 23 s on 16 vCPUs (Intel Xeon)."]}}